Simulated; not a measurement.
{"material": "Pnma SrRuO₃(010) on Pm-3m TbMg(100)", "family": "joints between two conductors", "design": {"substrate": "TbMg", "film": "SrRuO3", "fit": 1}, "method": "One abrupt interface between two stoichiometric slabs in vacuum, at 0 K, with the film strained to the substrate. Indices are on the axes of each space group's standard setting. Each crystal was relaxed beforehand in r²SCAN+rVV10 in VASP. The learned potential PET-MAD ranked its faces and endings, and with D3 chose the arrangement, and but for magnetic metals and some other magnets set the film's thinning and inner displacements and each slab's far face, which DFT holds as they are. r²SCAN+rVV10 in our DFT code (PAW, 480 eV, dipole correction) relaxed up to 6 Å on each side of the interface, and the same atoms of each slab alone, for up to three pairs of endings. The values are those of the pair with the highest work of separation less the cost of its two cuts, which is the potential's less what the bare slabs gain in DFT.", "check_against_measurements": {"summary": "The works were compared with published values for 30 pairs. The 6 pairs of solid elements, whose values rest on estimated surface energies, were 0.27 J/m² off (root mean square), but the 24 of a metal on a carbide, nitride or boride, mostly measured as liquid drops and then raised by 28% (the median by which the solid metals' calculated surface energies exceed their liquids' measured surface tensions), were 1.3 J/m² too high on average, and their differences hardly beat predicting none (1.15 against 1.26 J/m²). The work functions of 41 faces, nearly all of elements, were 0.31 eV off, and 0.11 eV too low on average. Works between other compounds, and the distance, are unchecked. About a fifth of the library was added after this comparison: most of its magnets, ordered alloys and semimetals, every crystal of over 24 atoms, and those with Pr, Nd or a noble gas.", "properties": {"work of separation": {"bar": "missed, with an error in a change of 1.18 J/m², against a bar of 0.45 and 1.44 for predicting no change", "least_change_taken_as_resolved": "1.45 J/m²"}, "contact potential": {"bar": "missed, with an error in a change of 0.41 eV, against a bar of 0.30 and 0.82 for predicting no change", "least_change_taken_as_resolved": "0.45 eV"}}}, "known_limit": "Where our DFT code holds a lanthanide's 4f shell in the core, it uses pslibrary's PAW files with an added f projector. That projector was set by agreement with VASP, so a repeat in VASP isn't wholly independent.", "warnings": ["The 4f electrons of Tb are held in the core, as for a trivalent atom, by pslibrary's PAW files with an added f projector that was set by agreement with VASP.", "Nothing tests how far the two crystals would react in time, or whether this interface could be grown. Other faces, endings or oxygen contents can give very different values."], "substrate": {"formula": "TbMg", "space_group": "Pm-3m", "lattice_lengths_A": [3.788, 3.788, 3.788], "face": "(100)", "cells_in_the_ending": 1, "outer_planes_before_relaxing": "Tb, Mg at 1.9 Å", "on_the_relaxed_bare_face": "each element's outermost atom lies at a depth of 0.0 Å for Tb and 1.8 Å for Mg", "bare_work_function_eV": 2.92}, "film": {"formula": "SrRuO3", "space_group": "Pnma", "lattice_lengths_A": [5.531, 7.848, 5.568], "face": "(010)", "cells_in_the_ending": 1, "outer_planes_before_relaxing": "Ru₂O₂, O₂ at 0.5 Å, Sr₂O₂ at 2.2 Å", "on_the_relaxed_bare_face": "each element's outermost atom lies at a depth of 0.0 Å for O, 0.3 Å for Ru and 2.2 Å for Sr", "note": "The lattice lengths are the unstrained crystal's, and the bare levels the strained film's.", "bare_work_function_eV": 4.68}, "fit": "1 cell of SrRuO₃(010) on 2 of TbMg(100), with [001] along [011], in 28.7 Å² and 46 atoms; the film is strained by −3.1% and −3.8% in the plane and +3.8% along its normal", "values": {"work_of_separation_J_per_m2": 6.37, "shortest_distance_across_A": 2.32, "contact_potential_eV": 1.76}, "standard_errors": {}, "definitions": {"work_of_separation_J_per_m2": "The energy to part the interface into two relaxed slabs, with the film still strained.", "shortest_distance_across_A": "The shortest distance between an atom of the substrate and one of the film.", "contact_potential_eV": "The film's work function less the substrate's, on the bare faces that join."}, "search": ["the learned potential PET-MAD, with D3's dispersion, relaxed 32 placings of 4 pairs of endings, and has a work of separation of 5.94 J/m² for this one", "TbMg ends, before relaxing and in one cell of its face, in Tb, Mg at 1.9 Å", "SrRuO₃ ends, before relaxing and in one cell of its face, in Ru₂O₂, O₂ at 0.5 Å, Sr₂O₂ at 2.2 Å", "the potential has no spin, and was given Y in place of Tb", "in the search, ferromagnetic SrRuO₃ kept its bulk's structure throughout"], "other_endings": [], "bonding": "shortest distance across 2.32 Å (O–Tb, the film's atom first); contacts within 1.17 times their covalent radii and 0.7 Å of both atoms' shortest: O–Tb 27.9 per nm² at 2.32–2.37 Å, Ru–Tb 27.9 per nm² at 2.84–2.86 Å, Ru–Mg 7.0 per nm² at 2.93 Å", "structure": {"cell_A": [[3.788, 3.788, 0.0], [-3.788, 3.788, 0.0], [0.0, 0.0, 38.4]], "symbols": "Mg Tb Mg Tb Mg Tb Mg Tb Mg Tb Mg Tb Mg Tb Mg Tb Sr Sr O O O O Ru Ru O O Sr Sr O O O O Ru Ru O O Sr Sr O O O O Ru Ru O O", "substrate_atoms": 16, "positions_from_the_learned_potential_A": [[-1.89, 5.68, 6.59], [3.79, 3.79, 8.55], [-1.89, 5.68, 10.46], [0.0, 0.0, 12.34], [1.89, 1.89, 14.24], [-0.0, 0.0, 16.12], [1.89, 1.9, 18.09], [-0.01, 7.52, 20.18], [1.89, 5.68, 6.59], [-0.0, 3.79, 8.55], [-1.89, 1.89, 10.46], [0.0, 3.79, 12.34], [1.89, 5.68, 14.24], [-0.0, 3.79, 16.12], [1.89, 5.68, 18.09], [0.06, 3.8, 20.18], [3.6, 3.94, 31.81], [-0.16, 3.97, 31.81], [-1.76, 2.17, 31.81], [1.61, 1.76, 31.81], [1.59, 3.87, 30.0], [-0.09, 5.99, 30.0], [1.81, 1.98, 29.77], [1.81, 5.77, 29.77], [-1.76, 3.87, 29.54], [-0.09, 1.76, 29.54], [0.01, 0.01, 27.73], [-0.02, 3.78, 27.73], [1.58, 5.57, 27.73], [2.0, 2.2, 27.73], [-0.09, 1.76, 25.93], [-1.76, 3.87, 25.93], [1.81, 5.77, 25.7], [1.81, 1.98, 25.7], [-0.09, 5.99, 25.46], [1.59, 3.87, 25.46], [3.6, 3.94, 23.66], [-0.16, 3.97, 23.66], [-1.76, 2.17, 23.66], [1.61, 1.76, 23.66], [1.59, 3.87, 21.86], [-0.09, 5.99, 21.86], [1.81, 1.98, 21.62], [1.81, 5.77, 21.62], [-1.76, 3.87, 21.39], [-0.09, 1.76, 21.39]], "relaxed_positions_A": [[-1.89, 5.68, 6.59], [3.79, 3.79, 8.55], [-1.89, 5.68, 10.46], [0.0, 0.0, 12.34], [1.89, 1.89, 14.24], [0.0, -0.0, 16.14], [1.9, 1.88, 18.21], [0.0, 7.56, 20.17], [1.89, 5.68, 6.59], [-0.0, 3.79, 8.55], [-1.89, 1.89, 10.46], [0.0, 3.79, 12.34], [1.89, 5.68, 14.24], [0.0, 3.78, 16.14], [1.9, 5.68, 18.21], [0.02, 3.78, 20.17], [3.74, 3.81, 31.92], [-0.02, 3.83, 31.92], [-1.62, 2.04, 31.92], [1.75, 1.62, 31.92], [1.73, 3.74, 30.12], [0.05, 5.85, 30.12], [1.95, 1.84, 29.88], [1.95, 5.63, 29.88], [-1.62, 3.73, 29.65], [0.05, 1.62, 29.65], [0.15, -0.13, 27.85], [0.13, 3.64, 27.85], [1.72, 5.43, 27.85], [2.14, 2.06, 27.85], [0.04, 1.45, 25.98], [-1.45, 3.75, 25.98], [1.93, 5.63, 25.81], [1.94, 1.86, 25.81], [0.04, 6.1, 25.67], [1.48, 3.75, 25.67], [3.77, 3.8, 23.7], [-0.01, 3.8, 23.7], [-1.76, 1.95, 23.9], [1.84, 1.76, 23.9], [1.89, 3.78, 21.58], [0.01, 5.69, 21.58], [1.91, 1.89, 21.14], [1.9, 5.67, 21.14], [-1.87, 3.78, 21.52], [0.01, 1.87, 21.52]], "largest_force_eV_per_A": 0.031}, "run_times": ["structure search with the learned potential PET-MAD and D3 (46 atoms): 78 s on 16 vCPUs (Intel Xeon).", "r²SCAN+rVV10 relaxation of a slab in our DFT code, 2 runs (30 to 46 atoms): 291 to 2,467 s each on 16 vCPUs (AMD EPYC).", "r²SCAN+rVV10 relaxation of a slab in our DFT code, 2 runs (16 to 46 atoms): 16 to 407 s each on 16 vCPUs (AMD EPYC).", "r²SCAN+rVV10 single point of a slab in our DFT code, 3 runs (16 to 46 atoms): 19 to 378 s each on 16 vCPUs (AMD EPYC)."]}